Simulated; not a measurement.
{"formula": "La3Fe2Pd2Ge4", "space_group": "Immm", "property": "orbital make-up of the electronic states", "method": {"name": "r²SCAN, with Löwdin's projections of the states", "program": "our DFT code", "known_error": "In our tests on 61 crystals, our DFT code and VASP agreed within 0.05 eV on a centre and 1 point on a share nine times in ten, but another choice of orbitals often changes a share by 10 to 60% of itself, and typically moves a centre by 0.1 eV, or by 0.3 for an early metal's d and 0.7 for a metal's p."}, "notes": ["Our DFT code projects the states on free atoms' orbitals, made orthogonal by Löwdin's method, and our own script averages over energy, so counts and shares are approximate.", "A shell's centre is the mean energy of the middle 80% of its filled states, over all its element's atoms, and its marks are the means around their 10% and 90% points. Its count includes its share of the bonds, so a formally empty shell has one too.", "Energies are from the Fermi level, and states are counted down to −12 eV, or −17 for La 5d, Ge 4s and Ge 4p. A shell may have gaps between its marks, so its centre is a mean and needn't be a level. Weight in a distant band can pull a mark far out, and the centre too.", "Densities of states are of both spins, and are converged to about 5%, except beside narrow peaks and in dips. Those at the Fermi level are averaged over about 0.1 eV, so beside a steep edge they take in its tail.", "The rest of the states lies in shells that aren't named, such as most elements' outer s, or in no orbital, as between the atoms. Most metals' empty p shells aren't projected on, so their neighbours' counts and shares take in part of that weight.", "The d shell of La is wide enough to take in part of the neighbours' states, so its weight in the filled states and at the Fermi level can be too high.", "The f shell of La is empty in the free atom, so its count is mixed in from other states, and its weight in the filled states and at the Fermi level depends much on the projection.", "The remaining notes are on the crystal's structure and ground state.", "r²SCAN puts the magnetic metals Cr, Fe and Co too low in energy beside many of their compounds, so one that has been made can seem unstable, most of all where that element is among its competing phases.", "r²SCAN can give a metal moments that are too large, or that the real one lacks, and can choose the wrong order."], "caution": "The crystal's structure or ground state is in some doubt; see the notes after the results.", "structure": {"cell": {"a": 4.16, "b": 4.318, "c": 25.609}, "sites": [["La", "2a", 0, 0, 0], ["La", "4j", 0.5, 0, 0.3512], ["Fe", "4i", 0, 0, 0.2505], ["Pd", "4j", 0.5, 0, 0.0979], ["Ge", "4i", 0, 0, 0.4511], ["Ge", "4j", 0.5, 0, 0.1982]], "relaxed_in": "r²SCAN", "starting_structure": "a calculated one from the Open Quantum Materials Database"}, "values": {"filled_shells": {"La 5d": {"electrons_per_atom": 2.0, "centre_eV": -2.51, "lower_mark_eV": -7.3, "upper_mark_eV": -0.5}, "La 4f": {"electrons_per_atom": 0.2, "centre_eV": -1.71, "lower_mark_eV": -4.6, "upper_mark_eV": -0.3}, "Fe 3d": {"electrons_per_atom": 6.7, "centre_eV": -2.64, "lower_mark_eV": -4.2, "upper_mark_eV": -0.5}, "Pd 4d": {"electrons_per_atom": 9.3, "centre_eV": -3.36, "lower_mark_eV": -4.3, "upper_mark_eV": -2.0}, "Ge 4s": {"electrons_per_atom": 1.4, "centre_eV": -8.76, "lower_mark_eV": -9.9, "upper_mark_eV": -4.7}, "Ge 4p": {"electrons_per_atom": 3.1, "centre_eV": -2.63, "lower_mark_eV": -4.8, "upper_mark_eV": -0.7}}, "states_at_the_fermi_level_per_eV_per_atom": 0.35, "mean_states_per_eV_per_atom_in_ranges_from_the_fermi_level": {"−1.5 to 0 eV": 0.72, "−0.3 to 0 eV": 0.4, "0 to 0.3 eV": 0.49, "0 to 1.5 eV": 0.62}, "shares_at_the_fermi_level_percent": {"La 5d": 39, "Ge 4p": 27, "Fe 3d": 14, "Pd 4d": 7, "La 4f": 4, "Ge 4s": 1, "the rest": 9}, "states_at_the_fermi_level_per_eV_per_atom_of_its_element": {"La 5d": 0.5, "La 4f": 0.053, "Fe 3d": 0.28, "Pd 4d": 0.13, "Ge 4s": 0.007, "Ge 4p": 0.26}}, "ground_state": {"method": "r²SCAN", "program": "our DFT code", "energy_above_hull_meV_per_atom": 54, "magnetic_order": "antiferromagnetic"}, "notes_on_the_results": {"notes": ["Within 1.5 eV of the Fermi level the density of states, per eV and atom and averaged over about 0.1 eV, is highest (0.95) at −0.45 eV. Within 1.5 eV of the Fermi level it is lowest (0.31) at −0.10 eV.", "The remaining notes are on the crystal's structure and ground state.", "In its magnetic order, a distortion strains the crystal by up to 1.1%, which is averaged out in the structure that is given."]}, "run_times": {"this_property": ["Our DFT code, r²SCAN single point with density of states (22 atoms, 6×6×6 k-mesh, 1,584-point k-mesh for the density of states, spin-polarised): 10 min on 16 vCPUs (AMD EPYC)."]}}